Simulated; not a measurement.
{"material": "amorphous Ni₅₀Si₃₂Co₁₈", "nominal_atomic_percent": {"Co": 18.0, "Ni": 50.0, "Si": 32.0}, "how_its_cells_were_made": "The learned potential PET-OMat-S 1.0 cooled 6 melts of about 100 atoms (starting temperature 1800 to 2000 K) at 20 to 58 K/ps, with its pressure corrected to DFT's, to 45% of their starting temperature, and then to 300 K in a few ps. VASP, in r²SCAN at one k-point, with collinear spin from a ferromagnetic start, then relaxed each glass's atoms and volume at 0 K. So fast a quench leaves more disorder than a real glass has, and the composition may really crystallise or unmix.", "cell": "Number 6 of 6. One cell's values scatter about the glass's.", "atoms_in_the_cell": {"Co": 18, "Ni": 50, "Si": 32}, "structure": {"method": "A learned potential's quench, relaxed in r²SCAN by VASP.", "cubic_cell_side_angstrom": 10.302, "positions_angstrom": {"Co": [[6.55, 0.55, 5.28], [2.37, 0.05, 6.71], [4.32, 8.04, 2.29], [7.31, 0.82, 2.8], [10.13, 5.53, 3.5], [4.21, 9.57, 8.73], [0.22, 0.03, 7.83], [3.69, 2.03, 2.04], [9.31, 7.39, 5.2], [6.33, 2.26, 1.02], [1.73, 8.71, 8.87], [0.04, 7.11, 1.69], [4.04, 0.89, 4.67], [5.69, 3.74, 8.43], [1.74, 1.28, 3.97], [4.72, 7.67, 5.13], [0.19, 4.13, 8.98], [6.44, 6.5, 1.93]], "Ni": [[5.13, 0.12, 1.88], [2.02, 2.71, 0.01], [9.92, 5.65, 7.0], [3.55, 5.59, 5.34], [0.33, 6.51, 9.7], [8.22, 7.52, 0.23], [6.97, 1.77, 8.86], [6.87, 6.69, 4.5], [5.75, 4.49, 4.75], [3.0, 10.01, 0.59], [1.32, 3.4, 2.58], [2.34, 6.03, 3.02], [9.86, 3.17, 4.31], [8.65, 10.04, 9.16], [2.41, 5.17, 9.82], [0.45, 0.59, 10.24], [9.8, 1.26, 2.66], [9.6, 7.95, 8.08], [5.39, 7.69, 7.6], [5.29, 4.1, 2.42], [1.41, 6.57, 5.5], [4.36, 5.99, 0.79], [5.66, 7.91, 10.25], [6.46, 5.94, 9.06], [7.53, 2.85, 4.76], [7.81, 4.12, 7.17], [4.36, 1.49, 7.68], [1.14, 9.35, 2.13], [4.3, 3.57, 6.42], [3.04, 7.87, 6.91], [8.0, 3.71, 9.68], [8.73, 9.56, 6.35], [9.93, 2.87, 0.76], [1.33, 2.24, 7.91], [0.33, 1.34, 5.87], [3.46, 3.39, 4.07], [0.12, 9.71, 4.37], [7.67, 6.65, 6.93], [4.4, 3.48, 0.08], [2.27, 7.47, 0.83], [8.41, 1.63, 6.9], [8.77, 5.23, 1.07], [1.84, 4.41, 6.89], [7.84, 9.01, 3.94], [2.58, 8.84, 4.65], [7.63, 4.79, 3.18], [6.44, 10.13, 7.62], [3.86, 5.67, 7.91], [8.96, 9.41, 1.73], [6.5, 10.1, 10.2]], "Si": [[8.45, 7.06, 2.82], [0.74, 8.65, 6.34], [0.78, 7.7, 3.67], [3.65, 7.42, 9.35], [8.73, 0.86, 4.64], [1.6, 6.46, 7.9], [3.15, 10.07, 2.87], [6.4, 4.63, 0.6], [6.78, 8.51, 5.9], [1.52, 1.3, 1.71], [2.56, 2.22, 5.92], [5.71, 5.55, 6.7], [4.54, 9.67, 6.35], [8.68, 5.75, 8.91], [0.74, 4.98, 1.06], [6.74, 8.79, 1.81], [4.7, 1.2, 10.06], [8.51, 5.08, 5.2], [3.12, 4.31, 1.68], [4.7, 6.08, 3.41], [2.41, 0.62, 8.94], [1.51, 4.42, 4.64], [8.27, 2.94, 2.29], [3.25, 3.46, 8.46], [5.62, 2.17, 3.59], [6.24, 2.35, 6.62], [8.31, 1.08, 0.67], [9.44, 2.02, 8.88], [10.29, 8.68, 0.02], [5.44, 9.43, 3.92], [9.99, 3.39, 6.64], [7.31, 8.29, 8.61]]}}, "density": {"method": "The volume that VASP's r²SCAN gave after the learned potential's quench.", "known_error": "Against 31 measured amorphous metals it was 3% high on average, and its root-mean-square error in a change was 9%.", "g_per_cm3": 7.43}}